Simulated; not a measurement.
{"formula": "La4YAs5", "space_group": "I4/m", "property": "optical response and colour of a metal", "method": {"name": "r²SCAN+rVV10", "program": "dft", "known_error": "In our tests on 21 metals, its reflectance near 633 nm missed the measured one by 4 percentage points in the median, but by 19 to 28 in copper, TiN and AuAl₂, and in an earlier test by 38 in VN."}, "notes": ["The spectrum is that of independent particles, without local fields or spin–orbit coupling. The free electrons' damping isn't calculated, but taken as 0.1 eV. The transitions between bands are smeared by 0.1 eV, and their lifetimes, which would smooth peaks and dips, are left out.", "A reflectance is a flat surface's at normal incidence, and the colour is that of its mirror reflection in daylight. They and ε are means over polarisations. The film is free-standing and has that mean ε, and the sunlight is AM1.5G. The sphere is far smaller than the wavelength, and a value for a range is a mean over photon energy. The dip is the lowest clear local minimum from 390 to 750 nm, and its place is only rough.", "r²SCAN+rVV10 misplaces the f levels of La, so the transitions from or to them are unreliable."], "caution": "Some of these results are doubtful; see the notes after them.", "values": {"unscreened_plasma_energy_of_free_electrons_eV": null, "polarisation_of_plasmon_and_onset": "none, as they are those of the mean ε", "lowest_plasmon_eV": null, "interband_onset_eV": 0.31, "reflectance_percent": {"450 nm": 34, "550 nm": 32, "633 nm": 34, "650 nm": 35}, "permittivity_at_633_nm": {"ε1": 8.3, "ε2": 8.8}, "dip_in_reflectance": {"wavelength_nm": 500, "reflectance_percent": 31}, "interband_ε2": {"0.5 eV": 7.2, "0.75 eV": 10, "1 eV": 9.5, "1.25 eV": 8.8, "1.5 eV": 8.7, "2 eV": 8.6, "3 eV": 8.8, "5 eV": 7.9}, "colour_CIELAB": {"L*": 64, "a*": 3, "b*": -1, "C*": 3}, "sunlight_absorbed_by_an_opaque_piece_percent": 64, "daylight_through_a_10_nm_film_percent": 46, "width_of_hyperbolic_range_eV": 0.0, "absorption_of_a_small_sphere_in_water_um2_per_um3": {"400 to 700 nm": 10, "700 to 1350 nm": 4.4}, "mean_interband_ε2_from_800_to_2500_nm": 9.3}, "structure": {"cell": {"a": 9.648, "c": 6.114}, "sites": [["La", "8h", 0.2008, 0.4017, 0], ["Y", "2a", 0, 0, 0], ["As", "2b", 0, 0, 0.5], ["As", "8h", 0.0975, 0.7072, 0]], "relaxed_in": "r²SCAN+rVV10", "starting_structure": "a calculated one from the Alexandria database"}, "ground_state": {"method": "r²SCAN+rVV10", "program": "dft", "energy_above_hull_meV_per_atom": 18, "magnetic_order": "none"}, "notes_on_the_results": {"notes": ["In this method it is a semimetal, whose few free carriers depend on how the Fermi level is smeared. Their plasma energy comes out about 0.6 eV, which is too rough to count as a value, and the plasmon gets none either.", "Up to 8 eV, the mean ε₂ of the transitions between bands has local peaks of 10 at 0.8 eV, 11 at 4.2 eV and 9.4 at 6.0 eV. It first reaches 1 at 0.31 eV.", "The absorption of a small sphere of it in water has no strong, clear peak between 0.5 and 5 eV, but rises to 48 μm² per μm³ by 5 eV. The sphere's plasmon needs ε₁ near −3.5 and a small ε₂.", "The remaining notes are on the crystal's structure and ground state.", "The ground state's bands, in r²SCAN+rVV10, touch or overlap only slightly, and that functional can close a real gap."]}, "run_times": {"this_property": ["r²SCAN+rVV10 single point with independent-particle optics (10 atoms, 256 k-points, 128-point k-mesh for the optics, 197 bands, k·p interpolation between the k-points): 50 s on 16 vCPUs (AMD EPYC)."]}}